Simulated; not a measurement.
{"formula": "LaMgGeH", "space_group": "P4/nmm", "property": "Bader charges", "method": {"name": "r²SCAN, with Bader's analysis of the density", "program": "our DFT code", "known_error": "In our tests on over 100 crystals, our DFT code's and VASP's mean charges of an element differed by 0.01 e in the median, and by about 0.3 e at most, in perchlorates, where our DFT code's match a calculation with all the electrons."}, "notes": ["A Bader charge is not an oxidation state: in a salt it's usually smaller, and in an alloy it also counts how the atoms share the space.", "Our own script averages the atoms' charges, and gives any maximum of the density on a bond between two like atoms of a non-metal or metalloid to those atoms.", "Electrons between the atoms, as in an electride, count as an atom's unless the density has a maximum there."], "caution": "The crystal's structure or ground state is in some doubt; see the notes after the results.", "values": {"mean_charges_e": {"La": 1.61, "Mg": 1.5, "Ge": -2.44, "H": -0.67}, "mean_basin_volumes_Å3": {"La": 22.3, "Mg": 6.9, "Ge": 38.5, "H": 8.3}}, "structure": {"origin_choice": 2, "cell": {"a": 4.326, "c": 8.122}, "sites": [["La", "2c", 0.25, 0.25, 0.357], ["Mg", "2a", 0.75, 0.25, 0], ["Ge", "2c", 0.25, 0.25, 0.7897], ["H", "2b", 0.75, 0.25, 0.5]], "relaxed_in": "r²SCAN", "starting_structure": "a calculated one from the Alexandria database"}, "ground_state": {"method": "r²SCAN", "program": "our DFT code", "energy_above_hull_meV_per_atom": 0, "magnetic_order": "none"}, "notes_on_the_results": {"notes": ["The remaining notes are on the crystal's structure and ground state.", "The ground state's bands, in r²SCAN, touch or overlap only slightly, and that functional can close a real gap."]}, "run_times": {"this_property": ["Our DFT code, r²SCAN single point with Bader charges (8 atoms, 576 k-points): 27 s on 4 vCPUs (Intel Xeon)."]}}